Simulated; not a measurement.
{"formula": "Mn2InPaO6", "space_group": "R3", "property": "electric field gradients and quadrupole couplings", "method": {"name": "r²SCAN+U (U = 1.7 eV on Mn)", "program": "dft", "known_error": "In our tests on 74 crystals, none a known magnet or with a U, 83 quadrupole couplings lay typically 10% from the measured ones, but small ones can be far off, and in four salts with nearly degenerate d orbitals Fe's Mössbauer splittings were mostly 1.6 to 3 times too large."}, "notes": ["The gradients are for atoms at rest. Vzz is the tensor's principal value of largest size. A coupling is the size of eQVzz/h, for the isotope's tabulated quadrupole moment Q (Stone, IAEA, INDC(NDS)-0833, 2021). A site's number counts its element's sites in the structure's order.", "Spin–orbit coupling is left out, which can move the gradients at and beside In and Pa. In our tests it moved some heavy elements' by next to nothing, and Bi's in Bi₂Se₃ by over half.", "The gradients are those of the magnetic state, whose order, uneven filling of the orbitals or slight distortion can give a site a gradient or an asymmetry that the structure's symmetry forbids. Where it makes a site's atoms differ, the largest is given. An NQR line leaves out the hyperfine field of that order, which would split it.", "The remaining notes are on the crystal's structure and ground state.", "Few compounds of Pa have been made, so a missing competing phase is likelier than usual.", "In our tests on oxides of divalent Mn or Ni, the gap in r²SCAN with a U was mostly too narrow, by up to 1.8 eV.", "r²SCAN+U can choose the wrong magnetic order, or give one to a crystal that really has none."], "caution": "Some of these results are doubtful; see the notes after them.", "values": {"sites": {"Mn1": {"Vzz_1e21_V_per_m2": 3.93, "asymmetry": 0.0, "isotope": "55Mn", "quadrupole_coupling_size_MHz": 31.4, "highest_NQR_line_MHz": 9.41}, "Mn2": {"Vzz_1e21_V_per_m2": 3.71, "asymmetry": 0.0, "isotope": "55Mn", "quadrupole_coupling_size_MHz": 29.6, "highest_NQR_line_MHz": 8.88}, "In": {"Vzz_1e21_V_per_m2": 1.75, "asymmetry": 0.0, "Vzz_axis": "along c", "isotope": "115In", "quadrupole_coupling_size_MHz": 32.7, "highest_NQR_line_MHz": 5.46}, "Pa": {"Vzz_1e21_V_per_m2": null}, "O1": {"Vzz_1e21_V_per_m2": -2.41, "asymmetry": 0.22, "isotope": "17O", "quadrupole_coupling_size_MHz": 1.49, "highest_NQR_line_MHz": 0.443}, "O2": {"Vzz_1e21_V_per_m2": 3.42, "asymmetry": 0.89, "isotope": "17O", "quadrupole_coupling_size_MHz": 2.12, "highest_NQR_line_MHz": 0.571}}}, "structure": {"cell": {"a": 5.536, "c": 14.766}, "sites": [["Mn", "3a", 0, 0, 0], ["Mn", "3a", 0, 0, 0.5004], ["In", "3a", 0, 0, 0.7153], ["Pa", "3a", 0, 0, 0.2148], ["O", "9b", -0.0044, 0.6971, 0.6158], ["O", "9b", 0.0367, 0.3609, 0.7831]], "relaxed_in": "r²SCAN+U (U = 1.7 eV on Mn)", "starting_structure": "a calculated one from the Alexandria database"}, "ground_state": {"method": "r²SCAN+U", "program": "dft", "energy_above_hull_meV_per_atom": 48, "magnetic_order": "ferrimagnetic"}, "notes_on_the_results": {"notes": ["In 10²¹ V/m², Vzz comes out as +13.2 (asymmetry 0.00) at Pa. That isn't given as a value, since the f shell may be partly filled, and this calculation can't be relied on for which of its orbitals are filled.", "By Löwdin's projections, In's p orbital along the axis of Vzz holds 0.41 electrons, and the two across it 0.42 each on average. These counts move charge from anions to cations, so they compare only between sites with like neighbours, and to about 0.03 electron. In our tests an imbalance of under 0.2 electron followed the gradient poorly.", "Where the asymmetry is near 1, Vzz's sign and axis say little.", "The remaining notes are on the crystal's structure and ground state.", "Its opposed Mn moments are equal, as in an antiferromagnet, and it counts as ferrimagnetic only because no symmetry relates their sites."]}, "run_times": {"this_property": ["r²SCAN+U single point with electric field gradients (10 atoms, 7×7×7 k-mesh, spin-polarised): 16 s on 16 vCPUs (Intel Xeon).", "r²SCAN+U single point (10 atoms, 7×7×7 k-mesh, spin-polarised): 17 s on 16 vCPUs (Intel Xeon).", "Together these used 8.8 vCPU-minutes."]}}